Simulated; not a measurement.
{"formula": "Ra2PoF2", "space_group": "I4/mmm", "property": "refractive index and optical absorption", "method": {"name": "r²SCAN+rVV10 by independent particles, moved to HSE06's gap, without excitons, local fields, phonons or spin–orbit coupling", "program": "dft", "known_error": "In our tests on 54 crystals with direct gaps over 1.2 eV, it missed the refractive index measured below the gap by 3% on average, while Abbe numbers were about a quarter too high, and absorption near the edge was often only half the measured."}, "notes": ["If p, d or f levels of Po form a band edge, spin–orbit coupling mixes them, which can shrink the spread between polarisations.", "The onsets share the error of HSE06's gap. We have no test against measurement on compounds of Po or At, and in our tests on 56 of Tl, Pb or Bi, HSE06 without spin–orbit coupling missed the measured gap by 0.5 eV on average, and was usually too wide.", "The remaining notes are on the crystal's structure and ground state.", "Nearly all the compounds of Po and Ra from which the hull is built are copies of like elements' compounds, so a missing competing phase is likelier than usual.", "Without spin–orbit coupling, the gap in r²SCAN+rVV10 of a compound of Pb, Bi or Po can be far wider than the real one, as it is in PbTe and Bi₂Te₃.", "With spin–orbit coupling a gap in r²SCAN+rVV10 is usually too narrow, so it needn't be nearer the real one than the gap without."], "caution": "Some of these results are doubtful; see the notes after them.", "structure": {"cell": {"a": 4.546, "c": 14.313}, "sites": [["Ra", "4e", 0, 0, 0.3552], ["Po", "2a", 0, 0, 0], ["F", "4d", 0, 0.5, 0.25]], "relaxed_in": "r²SCAN+rVV10", "starting_structure": "a guess, made by putting other elements into another crystal's structure, with its cell estimated from like compounds, by learned potentials and a fit to DFT's volumes"}, "values": {"refractive_index_at_long_wavelengths": 2.19, "electronic_permittivity": 4.78, "refractive_index_at_589_nm": 2.34, "refractive_index_at_589_nm_by_polarisation": {"across c": 2.4, "along c": 2.23}, "birefringence_at_long_wavelengths": 0.1, "birefringence_at_589_nm": 0.17, "abbe_number": null, "onset_of_direct_absorption_at_1_per_μm_eV": 2.65, "onset_above_band_gap_eV": 0.05, "onset_of_direct_absorption_at_10_per_μm_eV": 3.39, "direct_absorption_at_589_nm_per_μm": 0, "efficiency_of_an_ideal_solar_cell_0.5_μm_thick_by_direct_absorption_percent": 9.2}, "ground_state": {"method": "r²SCAN+rVV10", "program": "dft", "energy_above_hull_meV_per_atom": 0, "magnetic_order": "none"}, "notes_on_the_results": {"notes": ["Every transition is moved up by 0.23 eV, which makes the least direct gap 2.60 eV, as in HSE06. That is also its band gap.", "The transition across r²SCAN+rVV10's least direct gap, at Γ, is allowed: its Kane energy 2|p|²/m is 5.75 eV, as a mean over polarisations (8.6 across c and 0.00 along c). That is summed over the 2 transitions within about 0.03 eV of the lowest.", "Some polarisation reaches 1 per μm at 2.63 eV, and at 3.65 eV all of them do, a spread of 1.02 eV. By axis, it is first reached at 2.63 eV across c and 3.65 eV along c.", "Up to 10 eV, the mean ε₂, smoothed by 0.1 eV, has peaks of 8.0 at 4.6 eV, 8.6 at 5.7 eV, 1.4 at 7.8 eV and 2.1 at 9.3 eV.", "The mean index rises by 0.1691 from 656 to 486 nm, for an Abbe number of 7.9, which doesn't count, since the crystal absorbs at or near those wavelengths.", "Sunlight (AM1.5G) offers 5.0 mA/cm² above the band gap of 2.60 eV, of which a film 500 nm thick on a mirror, with no reflection at its front, absorbs 4.4. With only the radiative loss of a perfect absorber with that gap, a film's efficiency would be 9.2%.", "Spin–orbit coupling, which is left out, narrows the least direct gap by 0.77 eV, and may move the onsets by as much. The absorption at 589 nm could then be much stronger. A solar cell's efficiency could be far from this one."]}, "run_times": {"this_property": ["HSE06 single point with band energies (5 atoms, 75 k-points, bands at 2 k-points): 26 s on 16 vCPUs (Intel Xeon).", "r²SCAN+rVV10 single point with independent-particle optics, 2 runs (5 atoms, 147 k-points): 27 s (1 k-point for the optics, 21 empty bands) and 51 s (37 empty bands, k·p interpolation between the k-points) on 4 vCPUs.", "Together these used 12 vCPU-minutes."]}}